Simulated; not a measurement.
{"formula": "MgCdTeSe", "space_group": "Cc", "property": "lattice thermal conductivity", "of": {"temperature_K": 600}, "method": {"name": "the phonons' Boltzmann equation with three-phonon, four-phonon and isotope scattering, and wave-like tunnelling between branches, on forces from r²SCAN+rVV10", "program": "The DFT code, phono3py 4.13 and FourPhonon 1.3, with our own scripts for the force constants", "known_error": "In our tests near 300 K, some in PBEsol, crystals that were too anharmonic for this method or had imaginary modes came out at 0.3 to 4 times the measured value."}, "notes": ["Mg and Cd are ordered here on sites with like surroundings, over which a real sample may mix them at random. The conductivity is the ordered model's. Scattering by disorder is left out, so the disordered alloy's may be several times lower, above all where it mixes unlike masses.", "Wavevectors q are in the reciprocal axes of the conventional cell. After ≡ comes the shortest equivalent one.", "The values leave out spin–orbit coupling.", "The remaining notes are on the crystal's structure and ground state.", "The gap in r²SCAN+rVV10 is typically 20 to 30% too narrow, by our tests.", "With spin–orbit coupling a gap in r²SCAN+rVV10 is usually too narrow, so it needn't be nearer the real one than the gap without."], "caution": "Some of these results are doubtful; see the notes after them.", "values": {"conductivity_W_per_m_K": null}, "structure": {"cell": {"a": 8.828, "b": 8.826, "c": 7.632, "beta": 125.17}, "sites": [["Mg", "4a", 0, 0.1096, 0], ["Cd", "4a", 0.0245, 0.3659, 0.4991], ["Te", "4a", 0.3841, 0.1302, 0.2493], ["Se", "4a", 0.3933, 0.3793, 0.7497]], "relaxed_in": "r²SCAN+rVV10", "starting_structure": "a calculated one from the Open Quantum Materials Database"}, "ground_state": {"method": "r²SCAN+rVV10", "program": "dft", "energy_above_hull_meV_per_atom": 74, "magnetic_order": "none"}, "notes_on_the_results": {"notes": ["The conductivity isn't settled, since in displacements as large as thermal motion's at 600 K the cubic forces are 34.1% of the harmonic ones, and we trust force constants of the lattice at rest only up to 30%. Its phonons' widths are on average 3.9% of their frequencies. The fitted force constants give no imaginary phonon.", "The solution itself came to 1.88 W/(m K), as a mean over directions. That and the figures below may be far off, and count as no values. In our tests, crystals that were too anharmonic mostly came out at 0.4 to 0.9 times their measured conductivities, but CuI at 4 times. The force constants were fitted to the forces in 178 randomly displaced supercells, with Born charges found by perturbation theory with r²SCAN.", "By direction, the solution came to 2.01 W/(m K) along a, 1.67 along b and 1.90 along c, and its principal values are 1.67, 1.89 and 2.08. The lowest lies along b.", "The heat capacity is 1.35 MJ/(m³ K). In displacements as large as classical thermal motion's, the cubic forces are 34% of the harmonic ones. The strongest bonds set that figure, which says little of a loosely held atom. Over all the modes, most of which carry little heat, the phonons' widths are on average 3.9% of their frequencies, and would be 2.0% without four-phonon scattering. Four-phonon collisions make 28% of the scattering of those that carry the heat.", "Half of the heat is carried by phonons below 24 cm⁻¹, and nine tenths below 70, in a spectrum that reaches 306 and whose widest gap runs from 182 to 240. Half is carried by free paths of over 57 nm, in modes that hold 0.54% of the heat capacity. Half is carried by phonons that are faster than 1.8 km/s, and half by those that live longer than 28 ps. These medians follow whichever modes still carry the heat, so more scattering can raise them.", "By frequency, in steps of 20 cm⁻¹ from zero, the shares of the heat are 33, 46, 8, 4, 4 and 2%, with 3% above 120. By branch, counted from the lowest at each wavevector, the first 6 carry 27, 31, 22, 2, 3 and 2%, and the other 18 together 13%.", "These are the 8 modes with the largest shares of the heat on this mesh of 1,458 wavevectors, each with its number of equivalent wavevectors, its frequency, speed and lifetime, and their joint share: branch 3 at q = (0, 1/9, 0), ×2, 16 cm⁻¹, 3.6 km/s, 97 ps, 2.6%; branch 3 at q = (1/9, 1/9, 0), ×4, 24 cm⁻¹, 3.6 km/s, 49 ps, 2.5%; branch 3 at q = (1/9, 0, 0), ×2, 21 cm⁻¹, 4.0 km/s, 61 ps, 2.5%; branch 3 at q = (1/9, 1/9, −1/9), ×4, 24 cm⁻¹, 3.5 km/s, 44 ps, 2.2%; branch 2 at q = (0, 1/9, 1/9), ×4, 12 cm⁻¹, 2.3 km/s, 96 ps, 2.1%; branch 2 at q = (1/9, 0, 0), ×2, 8 cm⁻¹, 1.7 km/s, 250 ps, 1.9%; branch 2 at q = (1/9, 1/9, 0), ×4, 15 cm⁻¹, 2.2 km/s, 87 ps, 1.8%; branch 3 at q = (0, 0, 1/9), ×2, 20 cm⁻¹, 3.3 km/s, 60 ps, 1.7%. The modes nearest Γ also stand for the longer waves that the mesh misses, so their shares, and those of the lowest frequencies, depend on the mesh. The four-phonon rates are sampled at random, so the lifetime and share of a mode that is scattered mostly that way can be far off.", "It would be 46% higher without four-phonon scattering, 1% higher with one isotope of each element, and 1% lower by relaxation times, which treat every collision as resisting the flow. Tunnelling between modes gives 5% of it, or 0.10 W/(m K), which is left out of the shares of the heat above. Our own correction for the longest sound waves, which phono3py's mesh samples poorly, gives 13% of the conductivity. In grains of 100 nm, whose walls scatter every phonon, it is 1.18 W/(m K), or 63% as much. That includes 0.10 W/(m K) of tunnelling, which was calculated again with the walls' scattering added to the modes' widths. Of the heat in those grains, tunnelling aside, half is carried below 32 cm⁻¹ and nine tenths below 95, and the lowest three branches carry 68%. With tunnelling, the conductivity within such a grain is 1.24 W/(m K) along a, 1.09 along b and 1.22 along c. Tunnelling isn't calculated again for the mean values without four-phonon scattering and with one isotope of each element, but is held at 0.10 W/(m K).", "By the fitted force constants, the lowest optical mode at Γ is 45 cm⁻¹, moving the atoms mostly along a, with 54% of its kinetic energy on Cd, 32% on Te and 10% on Se; and the lowest mode of the waves that double the cell, at the zone-boundary point q = (1, 0, 0) ≡ (0, 1, 0), is 32 cm⁻¹, moving the atoms mostly along c, with 49% of its kinetic energy on Cd and 44% on Te. Under 40 cm⁻¹ the fit can be off by tens of cm⁻¹, and can hide a weak instability. A mode can be low because its atoms are heavy, so these shares needn't show which atom is held most loosely.", "A separate calculation of its harmonic spectrum, by frozen waves, found no imaginary mode at its own wavevectors."]}, "run_times": {"this_property": ["Drawing of randomly displaced supercells: 1 s on 4 vCPUs (AMD EPYC).", "r²SCAN+rVV10 single point, 160 runs: from 9 s (24 atoms, 12 k-points) to 30 s (40 atoms, 12 k-points) on 16 vCPUs (AMD EPYC), summing to 38 min.", "r²SCAN+rVV10 single point, 22 runs (24 atoms, 9 k-points): 27 to 33 s each on 4 vCPUs (AMD EPYC), summing to 11 min.", "r²SCAN DFPT permittivity and Born charges with their ground state (8 atoms, 75 k-points, 320-point k-mesh for the density and further k-points of its own for the field's response): 1.7 min on 16 vCPUs (AMD EPYC).", "phono3py and FourPhonon, phonon Boltzmann transport with three-phonon scattering and randomly sampled four-phonon processes, after a fit of force constants to given forces (8 atoms, 1,458 three-phonon q-points): 4.2 min on 16 vCPUs (AMD EPYC).", "Together these used 13 vCPU-hours."]}}